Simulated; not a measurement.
{"formula": "Fe", "space_group": "Cmcm", "property": "orbital make-up of the electronic states", "method": {"name": "r²SCAN, with Löwdin's projections of the states", "program": "our DFT code", "known_error": "In our tests on 61 crystals, our DFT code and VASP agreed within 0.05 eV on a centre and 1 point on a share nine times in ten, but another choice of orbitals often changes a share by 10 to 60% of itself, and typically moves a centre by 0.1 eV, or by 0.3 for an early metal's d and 0.7 for a metal's p."}, "notes": ["Our DFT code projects the states on free atoms' orbitals, made orthogonal by Löwdin's method, and our own script averages over energy, so counts and shares are approximate.", "A shell's centre is the mean energy of the middle 80% of its filled states, over all its element's atoms, and its marks are the means around their 10% and 90% points. Its count includes its share of the bonds, so a formally empty shell has one too.", "Energies are from the Fermi level, and states are counted down to −12 eV. A shell may have gaps between its marks, so its centre is a mean and needn't be a level. Weight in a distant band can pull a mark far out, and the centre too.", "Densities of states are of both spins, and are converged to about 5%, except beside narrow peaks and in dips. Those at the Fermi level are averaged over about 0.1 eV, so beside a steep edge they take in its tail.", "The rest of the states lies in shells that aren't named, such as most elements' outer s, or in no orbital, as between the atoms. Most metals' empty p shells aren't projected on, so their neighbours' counts and shares take in part of that weight.", "The remaining notes are on the crystal's structure and ground state.", "r²SCAN can give a metal moments that are too large, or that the real one lacks, and can choose the wrong order."], "caution": "The crystal's structure or ground state is in some doubt; see the notes after the results.", "structure": {"cell": {"a": 2.414, "b": 4.714, "c": 4.271}, "sites": [["Fe", "4c", 0, 0.1359, 0.25]], "relaxed_in": "r²SCAN", "starting_structure": "a calculated one from the Materials Project"}, "values": {"filled_shells": {"Fe 3d": {"electrons_per_atom": 6.7, "centre_eV": -2.7, "lower_mark_eV": -4.8, "upper_mark_eV": -0.9}}, "states_at_the_fermi_level_per_eV_per_atom": 0.75, "mean_states_per_eV_per_atom_in_ranges_from_the_fermi_level": {"−1.5 to 0 eV": 0.97, "−0.3 to 0 eV": 0.72, "0 to 0.3 eV": 0.76, "0 to 1.5 eV": 0.8}, "shares_at_the_fermi_level_percent": {"Fe 3d": 85, "the rest": 15}, "states_at_the_fermi_level_per_eV_per_atom_of_its_element": {"Fe 3d": 0.64}}, "ground_state": {"method": "r²SCAN", "program": "our DFT code", "energy_above_hull_meV_per_atom": 115, "magnetic_order": "ferromagnetic"}, "notes_on_the_results": {"notes": ["Within 1.5 eV of the Fermi level the density of states, per eV and atom and averaged over about 0.1 eV, is highest (2.06) at the lower end of that range. Within 1.5 eV of the Fermi level it is lowest (0.64) at +0.40 eV.", "The remaining notes are on the crystal's structure and ground state.", "Another structure of this formula, a measured one (COD 9006587) in space group Im-3m, lies 115 meV per atom below the crystal."]}, "run_times": {"this_property": ["Our DFT code, r²SCAN single point with density of states (2 atoms, 2,048 k-points, 13,500-point k-mesh for the density of states, spin-polarised): 35 s on 4 vCPUs (AMD EPYC)."]}}